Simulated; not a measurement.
{"formula": "Ag4Au5Zn", "space_group": "P4/mmm", "property": "Mössbauer parameters", "of": {"nucleus": "197Au"}, "method": {"name": "r²SCAN", "program": "dft", "known_error": "Those of linear gold(I) were 11 to 38% too small, and those of square-planar gold(III) up to 1.9 mm/s off, most of all where the measured one is near zero."}, "notes": ["Spin–orbit coupling is left out, which can move the gradients at and beside Au. In our tests it moved some heavy elements' by next to nothing, and Bi's in Bi₂Se₃ by over half."], "caution": "Some of these results are doubtful; see the notes after them.", "values": {"sites": {"Au1": {"isomer_shift_mm_per_s": null, "quadrupole_splitting_mm_per_s": 0.54, "Vzz_1e21_V_per_m2": 5.06, "asymmetry": 0, "Vzz_axis": "along c"}, "Au2": {"isomer_shift_mm_per_s": null, "quadrupole_splitting_mm_per_s": 0.53, "Vzz_1e21_V_per_m2": 4.97, "asymmetry": 0, "Vzz_axis": "along c"}, "Au3": {"isomer_shift_mm_per_s": null, "quadrupole_splitting_mm_per_s": 0.7, "Vzz_1e21_V_per_m2": 6.61, "asymmetry": 0, "Vzz_axis": "along c"}}}, "structure": {"cell": {"a": 2.91, "c": 20.096}, "sites": [["Ag", "2g", 0, 0, 0.1023], ["Ag", "2g", 0, 0, 0.3069], ["Au", "1c", 0.5, 0.5, 0], ["Au", "2h", 0.5, 0.5, 0.2046], ["Au", "2h", 0.5, 0.5, 0.4115], ["Zn", "1b", 0, 0, 0.5]], "relaxed_in": "r²SCAN", "starting_structure": "a calculated one from the Alexandria database"}, "ground_state": {"method": "r²SCAN", "program": "dft", "energy_above_hull_meV_per_atom": 1, "magnetic_order": "none"}, "notes_on_the_results": {"notes": ["The parameters are for atoms at rest. Velocities are for the γ ray of 77.3 keV. The splitting has the sign of eQVzz, for the ground level's tabulated quadrupole moment Q of +547 mb (Stone, IAEA, INDC(NDS)-0833, 2021). A site's number counts its element's sites in the structure's order.", "At Au1 the isomer shift comes out as +0.63 mm/s.", "At Au1, a coarser mesh of k-points changes the quadrupole splitting by 0.10 mm/s.", "At Au2 the isomer shift comes out as +0.65 mm/s.", "At Au2, a coarser mesh of k-points changes the quadrupole splitting by 0.06 mm/s.", "At Au3 the isomer shift comes out as +1.34 mm/s.", "By Löwdin's projections in the DFT code, Au1's d orbitals hold 9.79 electrons, and dxy + dx²−y² − (dxz + dyz)/2 − dz² is −0.01, with z along the axis of Vzz; Au2's d orbitals hold 9.79 electrons, and dxy + dx²−y² − (dxz + dyz)/2 − dz² is −0.01, with z along the axis of Vzz; Au3's d orbitals hold 9.78 electrons, and dxy + dx²−y² − (dxz + dyz)/2 − dz² is −0.01, with z along the axis of Vzz. These counts move charge from anions to cations, so they compare only between sites with like neighbours, and to about 0.03 electron. A positive imbalance makes Vzz more positive, but uneven p orbitals, which aren't counted, often outweigh it.", "The isomer shift is against a source in Pt, from the density at the nucleus by a straight line that is fitted to the measured shifts of 12 sites. It misses those by nearly a fifth of their range, so the shift isn't given as a value."]}, "run_times": {"this_property": ["r²SCAN single point with electric field gradients (10 atoms, 2,352 k-points): 2.5 min on 4 vCPUs (Intel Xeon).", "r²SCAN single point with electric field gradients on a coarser k-mesh as a check (10 atoms, 1,156 k-points): 32 s on 4 vCPUs (Intel Xeon).", "r²SCAN single point (10 atoms, 576 k-points): 36 s on 4 vCPUs (AMD EPYC).", "Together these used 15 vCPU-minutes."]}}